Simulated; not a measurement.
{"formula": "K3TlIn2Br6", "space_group": "C2/m", "property": "band gap", "method": {"name": "HSE06, without phonons or spin–orbit coupling, but for the values that name the coupling", "program": "dft", "known_error": "In our tests on 150 semiconductors to which it gave 1 to 4 eV, HSE06 missed the measured gap by 0.3 eV on average, and was up to about 1 eV too narrow in ionic ones."}, "notes": ["The change that spin–orbit coupling makes to the gap is from HSE06 made self-consistent with it.", "In our tests on five halides of Tl or Pb, HSE06's gap with the coupling was 0.4 to 1.0 eV narrower than the measured one.", "Coordinates of k are in the reciprocal axes of the conventional cell."], "values": {"band_gap_eV": 3.51, "gap_type": "direct", "valence_top_at": "zone-boundary point k = (1, 0, −0.5)", "conduction_bottom_at": "zone-boundary point k = (1, 0, −0.5)", "least_direct_gap_eV": 3.51, "band_gap_with_spin_orbit_eV": 3.41, "least_direct_gap_with_spin_orbit_eV": 3.41}, "structure": {"cell": {"a": 20.326, "b": 4.619, "c": 9.343, "beta": 104.22}, "sites": [["K", "2a", 0, 0, 0], ["K", "4i", 0.3334, 0, 0.6668], ["Tl", "2c", 0, 0, 0.5], ["In", "4i", 0.3332, 0, 0.1666], ["Br", "4i", 0.1655, 0, 0.0866], ["Br", "4i", 0.1684, 0, 0.5804], ["Br", "4i", 0.4987, 0, 0.7543]], "relaxed_in": "r²SCAN+rVV10", "starting_structure": "a calculated one from the Alexandria database"}, "ground_state": {"method": "r²SCAN+rVV10", "program": "dft", "energy_above_hull_meV_per_atom": 37, "band_gap_eV": 3.01, "band_gap_with_spin_orbit_eV": 2.91, "magnetic_order": "none"}, "run_times": {"this_property": ["HSE06 single point with band energies (12 atoms, 15 k-points, bands at 6 k-points): 25 s on 16 vCPUs (Intel Xeon).", "HSE06 single point (12 atoms, 10 k-points): 10 s on 16 vCPUs (Intel Xeon).", "HSE06+SOC single point (12 atoms, 10 k-points): 56 s on 16 vCPUs (Intel Xeon).", "Together these used 24 vCPU-minutes."]}}